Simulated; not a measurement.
{"formula": "Ba2Cu4USe6", "space_group": "P2_1/c", "property": "band gap", "method": {"name": "HSE06, without phonons or spin–orbit coupling", "program": "dft", "known_error": "We have no test on such magnets, and in our tests on four magnetic dioxides of actinides HSE06 missed the measured gap by 0.3 eV on average."}, "notes": ["The least direct gap is taken within one spin.", "Spin–orbit coupling, which is left out, splits a partly filled f shell, and may change this gap markedly.", "Coordinates of k are in the reciprocal axes of the conventional cell.", "The remaining notes are on the crystal's structure and ground state.", "A partly filled 5f shell has several states in r²SCAN, and a calculation can end in one that is up to 0.1 eV per atom above the lowest, with another gap and another ranking of the magnetic orders.", "The ground state's moments on uranium are the spins alone, without the orbital moments that spin–orbit coupling brings. The real moments on uranium, and their order, may be quite different, or they may vanish.", "r²SCAN puts the filled 5f levels of uranium too high and the empty ones too low, so the real gap may be much wider than r²SCAN's.", "r²SCAN can choose the wrong magnetic order, or give one to a crystal that really has none."], "caution": "The crystal's structure or ground state is in some doubt; see the notes after the results.", "structure": {"cell": {"a": 7.297, "b": 9.875, "c": 8.976, "beta": 107.79}, "sites": [["Ba", "4e", 0.482, 0.2345, 0.3739], ["Cu", "4e", 0.0036, 0.5002, 0.8605], ["Cu", "4e", 0.07, 0.7473, 0.2669], ["U", "2a", 0, 0, 0], ["Se", "4e", 0.1055, 0.2159, 0.5276], ["Se", "4e", 0.2841, 0.5533, 0.3499], ["Se", "4e", 0.2885, 0.5618, 0.7917]], "relaxed_in": "r²SCAN", "starting_structure": "a calculated one from the Materials Project"}, "values": {"band_gap_eV": 1.94, "gap_type": "indirect", "valence_top_at": "Γ", "conduction_bottom_at": "zone-boundary point k = (0.5, 0.5, 0)", "least_direct_gap_eV": 2.08, "least_direct_gap_at": "zone-boundary point k = (0.5, 0, 0)", "band_gap_with_spin_orbit_eV": null}, "ground_state": {"method": "r²SCAN", "program": "dft", "energy_above_hull_meV_per_atom": 0, "band_gap_eV": 0.66, "band_gap_with_spin_orbit_eV": 0.62, "magnetic_order": "ferromagnetic", "kind_of_order_is_decided_in_this_method": false}, "notes_on_the_results": {"notes": ["Both edges belong to the majority spin.", "HSE06 with spin–orbit coupling isn't set up here for magnets. The change that the coupling makes in r²SCAN would leave a gap of 1.89 eV, but what it does to this partly filled shell there needn't hold in HSE06.", "The remaining notes are on the crystal's structure and ground state.", "The magnetic order is undecided, since the lowest states are too close to rank with confidence.", "The gap depends on the order: in r²SCAN and on the same k-points, another state, with opposed spins and no net moment, has a gap that is 0.12 eV wider."]}, "run_times": {"this_property": ["HSE06 single point with band energies, 2 runs (26 atoms, 20 k-points, bands at 8 k-points, spin-polarised): 33 to 61 min each on 32 vCPUs (AMD EPYC).", "PBEsol+U single point, with its SCF unconverged, 2 runs (26 atoms, 6 k-points, spin-polarised): 4.2 to 8.2 min each on 4 vCPUs (AMD EPYC).", "PBEsol+U single point (26 atoms, 6 k-points, spin-polarised): 3.7 min on 16 vCPUs (AMD EPYC).", "PBEsol+U single point (26 atoms, 6 k-points, spin-polarised): 61 s on 4 vCPUs (AMD EPYC).", "PBEsol+U search for the lowest filling of the orbitals (26 atoms, 6 k-points, spin-polarised, light settings): 17 min on 4 vCPUs (AMD EPYC).", "Together these used 53 vCPU-hours."]}}